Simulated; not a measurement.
{"series": "A metal's adatom takes a ligand from the terrace and desorbs (the metal and its face: Mo on Mo(110); the atoms of that element that it already has: 1; its other ligands, which are O atoms: 0; the atoms of that element on the cell's terrace: 4)", "what_changes": "the element that it takes", "about": "These values are gathered from the members' own records, and the series may have further members that aren't given here. A pair of members is compared in the methods that have both. The methods disagree on it if two put it in opposite orders, each by more than any stated margin, and it's otherwise too close to tell if one is within that margin. Signs are counted likewise. A percentage is null where the mean size is within the margin. Agreement between methods doesn't show that they're right.", "quantities": [{"quantity": "the barrier to the ligand's uptake, from the lowest earlier minimum, in eV", "methods_and_checks": ["Plane-wave PAW DFT on slabs in the DFT code, with no zero-point terms. A learned potential proposed the structures, r²SCAN+rVV10 converged them, and any other method is a single point on those. This sort of step hasn't been checked against measurements. In a related check of 14 measured bonds of H, O, Cl and I atoms to metals, r²SCAN+rVV10 overbound by a mean 12% (28% in the four with a halogen), where RPBE erred by 5%. RPBE has no dispersion term, so can put a state that dispersion binds, as it does a large adsorbed molecule, far too high. The methods' agreement is therefore also counted without it. Each member's path starts from just one arrangement. So a difference of several tenths of an eV, or as much as a barrier itself, may only reflect the side from which the ligand comes, or a missed path."], "members": [{"member": "O", "note": "Its own record lists a doubt. It counts from a form of the surface 0.23 eV below the prepared one. One of its adsorbed product's ligands still sits in a hollow of the terrace. The barrier's saddle is that of the approach across the terrace, with the new bond's atoms still 4.1 Å apart. The new bond forms over another saddle than the barrier's, which r²SCAN+rVV10 puts at +0.55 eV from the surface before the step.", "r²SCAN+rVV10": 0.89, "rev-vdW-DF2": 0.78, "RPBE": 0.73}, {"member": "F", "note": "Its own record lists a doubt. The barrier counts from before a move of 2.2 Å to the path's start, whose own saddle wasn't located. Its path ends 0.48 eV above the lowest adsorbed product found. ", "r²SCAN+rVV10": 0.85, "rev-vdW-DF2": 0.78, "RPBE": 0.92}, {"member": "Cl", "note": "Its own record lists a doubt. Its path ends 0.37 eV above the lowest adsorbed product found.", "r²SCAN+rVV10": 0.29, "rev-vdW-DF2": 0.26, "RPBE": 0.3}, {"member": "Br", "note": "Its own record lists a doubt.", "r²SCAN+rVV10": 0.3, "rev-vdW-DF2": 0.22, "RPBE": 0.1}, {"member": "I", "note": "Another ligand's bond also changes on the way, so the path isn't that of this uptake alone."}], "agreement": {"margin": 0.03, "all methods but RPBE": {"on_each_member's_sign": {"agree": 4, "disagree": 0}, "on_each_pair's_order": {"agree": 4, "disagree": 0, "too_close_to_tell": 2}}, "all methods": {"on_each_member's_sign": {"agree": 4, "disagree": 0}, "on_each_pair's_order": {"agree": 4, "disagree": 1, "too_close_to_tell": 1}}, "rev-vdW-DF2 against r²SCAN+rVV10": {"on_each_member's_sign": {"agree": 4, "disagree": 0}, "on_each_pair's_order": {"agree": 4, "disagree": 0, "too_close_to_tell": 2}, "mean_difference": -0.0725, "mean_absolute_difference_as_percent_of_the_mean_size": 12.4, "mean_absolute_difference_in_changes_between_members_as_percent_of_their_mean_size": 10.6}, "RPBE against r²SCAN+rVV10": {"on_each_member's_sign": {"agree": 4, "disagree": 0}, "on_each_pair's_order": {"agree": 4, "disagree": 1, "too_close_to_tell": 1}, "mean_difference": -0.07, "mean_absolute_difference_as_percent_of_the_mean_size": 18.9, "mean_absolute_difference_in_changes_between_members_as_percent_of_their_mean_size": 41.7}}}, {"quantity": "the reaction energy of the ligand's uptake, to the lowest adsorbed product found, in eV", "methods_and_checks": ["Plane-wave PAW DFT on slabs in the DFT code, with no zero-point terms. A learned potential proposed the structures, r²SCAN+rVV10 converged them, and any other method is a single point on those. This sort of step hasn't been checked against measurements. In a related check of 14 measured bonds of H, O, Cl and I atoms to metals, r²SCAN+rVV10 overbound by a mean 12% (28% in the four with a halogen), where RPBE erred by 5%. RPBE has no dispersion term, so can put a state that dispersion binds, as it does a large adsorbed molecule, far too high. The methods' agreement is therefore also counted without it."], "members": [{"member": "O", "note": "Its own record lists a doubt. It counts from a form of the surface 0.23 eV below the prepared one. One of its adsorbed product's ligands still sits in a hollow of the terrace.", "r²SCAN+rVV10": 0.08, "rev-vdW-DF2": 0.0, "RPBE": 0.07}, {"member": "F", "note": "Its own record lists a doubt.", "r²SCAN+rVV10": -0.17, "rev-vdW-DF2": -0.23, "RPBE": -0.11}, {"member": "Cl", "note": "Its own record lists a doubt.", "r²SCAN+rVV10": -0.16, "rev-vdW-DF2": -0.23, "RPBE": -0.31}, {"member": "Br", "note": "Its own record lists a doubt.", "r²SCAN+rVV10": 0.04, "rev-vdW-DF2": -0.05, "RPBE": -0.22}, {"member": "I", "note": "Its own record lists a doubt.", "r²SCAN+rVV10": -0.19, "rev-vdW-DF2": -0.16, "RPBE": -0.23}], "agreement": {"margin": 0.03, "all methods but RPBE": {"on_each_member's_sign": {"agree": 3, "disagree": 1, "too_close_to_tell": 1}, "on_each_pair's_order": {"agree": 7, "disagree": 0, "too_close_to_tell": 3}}, "all methods": {"on_each_member's_sign": {"agree": 3, "disagree": 1, "too_close_to_tell": 1}, "on_each_pair's_order": {"agree": 5, "disagree": 2, "too_close_to_tell": 3}}, "rev-vdW-DF2 against r²SCAN+rVV10": {"on_each_member's_sign": {"agree": 3, "disagree": 1, "too_close_to_tell": 1}, "on_each_pair's_order": {"agree": 7, "disagree": 0, "too_close_to_tell": 3}, "mean_difference": -0.054, "mean_absolute_difference_as_percent_of_the_mean_size": 51.6, "mean_absolute_difference_in_changes_between_members_as_percent_of_their_mean_size": 34.7}, "RPBE against r²SCAN+rVV10": {"on_each_member's_sign": {"agree": 4, "disagree": 1}, "on_each_pair's_order": {"agree": 5, "disagree": 1, "too_close_to_tell": 4}, "mean_difference": -0.08, "mean_absolute_difference_as_percent_of_the_mean_size": 81.2, "mean_absolute_difference_in_changes_between_members_as_percent_of_their_mean_size": 104.0}}}, {"quantity": "the desorption energy of the lowest adsorbed product found, in eV", "methods_and_checks": ["Plane-wave PAW DFT on slabs in the DFT code, with no zero-point terms. A learned potential proposed the structures, r²SCAN+rVV10 converged them, and any other method is a single point on those. This sort of step hasn't been checked against measurements. In a related check of 14 measured bonds of H, O, Cl and I atoms to metals, r²SCAN+rVV10 overbound by a mean 12% (28% in the four with a halogen), where RPBE erred by 5%. RPBE has no dispersion term, so can put a state that dispersion binds, as it does a large adsorbed molecule, far too high. The methods' agreement is therefore also counted without it."], "members": [{"member": "O", "note": "Its own record lists a doubt. One of its adsorbed product's ligands still sits in a hollow of the terrace.", "r²SCAN+rVV10": 6.6, "rev-vdW-DF2": 6.29, "RPBE": 4.7}, {"member": "F", "note": "Its own record lists a doubt.", "r²SCAN+rVV10": 5.32, "rev-vdW-DF2": 5.58, "RPBE": 4.31}, {"member": "Cl", "note": "Its own record lists a doubt.", "r²SCAN+rVV10": 5.78, "rev-vdW-DF2": 6.14, "RPBE": 4.53}, {"member": "Br", "note": "Its own record lists a doubt.", "r²SCAN+rVV10": 5.92, "rev-vdW-DF2": 6.28, "RPBE": 4.6}, {"member": "I", "note": "Its own record lists a doubt.", "r²SCAN+rVV10": 6.38, "rev-vdW-DF2": 6.64, "RPBE": 4.63}], "agreement": {"margin": 0.03, "all methods but RPBE": {"on_each_member's_sign": {"agree": 5, "disagree": 0}, "on_each_pair's_order": {"agree": 8, "disagree": 1, "too_close_to_tell": 1}}, "all methods": {"on_each_member's_sign": {"agree": 5, "disagree": 0}, "on_each_pair's_order": {"agree": 7, "disagree": 1, "too_close_to_tell": 2}}, "rev-vdW-DF2 against r²SCAN+rVV10": {"on_each_member's_sign": {"agree": 5, "disagree": 0}, "on_each_pair's_order": {"agree": 8, "disagree": 1, "too_close_to_tell": 1}, "mean_difference": 0.186, "mean_absolute_difference_as_percent_of_the_mean_size": 5.2, "mean_absolute_difference_in_changes_between_members_as_percent_of_their_mean_size": 45.6}, "RPBE against r²SCAN+rVV10": {"on_each_member's_sign": {"agree": 5, "disagree": 0}, "on_each_pair's_order": {"agree": 9, "disagree": 0, "too_close_to_tell": 1}, "mean_difference": -1.45, "mean_absolute_difference_as_percent_of_the_mean_size": 24.1, "mean_absolute_difference_in_changes_between_members_as_percent_of_their_mean_size": 72.2}}}, {"quantity": "the reaction energy, to the product in the gas, in eV", "methods_and_checks": ["Plane-wave PAW DFT on slabs in the DFT code, with no zero-point terms. A learned potential proposed the structures, r²SCAN+rVV10 converged them, and any other method is a single point on those. This sort of step hasn't been checked against measurements. In a related check of 14 measured bonds of H, O, Cl and I atoms to metals, r²SCAN+rVV10 overbound by a mean 12% (28% in the four with a halogen), where RPBE erred by 5%. RPBE has no dispersion term, so can put a state that dispersion binds, as it does a large adsorbed molecule, far too high. The methods' agreement is therefore also counted without it."], "members": [{"member": "O", "note": "Its own record lists a doubt. It counts from a form of the surface 0.23 eV below the prepared one. One of its adsorbed product's ligands still sits in a hollow of the terrace.", "r²SCAN+rVV10": 6.68, "rev-vdW-DF2": 6.29, "RPBE": 4.77}, {"member": "F", "note": "Its own record lists a doubt.", "r²SCAN+rVV10": 5.15, "rev-vdW-DF2": 5.35, "RPBE": 4.2}, {"member": "Cl", "note": "Its own record lists a doubt.", "r²SCAN+rVV10": 5.62, "rev-vdW-DF2": 5.91, "RPBE": 4.21}, {"member": "Br", "note": "Its own record lists a doubt.", "r²SCAN+rVV10": 5.95, "rev-vdW-DF2": 6.23, "RPBE": 4.38}, {"member": "I", "note": "Its own record lists a doubt.", "r²SCAN+rVV10": 6.18, "rev-vdW-DF2": 6.48, "RPBE": 4.4}], "agreement": {"margin": 0.03, "all methods but RPBE": {"on_each_member's_sign": {"agree": 5, "disagree": 0}, "on_each_pair's_order": {"agree": 9, "disagree": 1}}, "all methods": {"on_each_member's_sign": {"agree": 5, "disagree": 0}, "on_each_pair's_order": {"agree": 7, "disagree": 1, "too_close_to_tell": 2}}, "rev-vdW-DF2 against r²SCAN+rVV10": {"on_each_member's_sign": {"agree": 5, "disagree": 0}, "on_each_pair's_order": {"agree": 9, "disagree": 1}, "mean_difference": 0.136, "mean_absolute_difference_as_percent_of_the_mean_size": 4.9, "mean_absolute_difference_in_changes_between_members_as_percent_of_their_mean_size": 40.6}, "RPBE against r²SCAN+rVV10": {"on_each_member's_sign": {"agree": 5, "disagree": 0}, "on_each_pair's_order": {"agree": 8, "disagree": 0, "too_close_to_tell": 2}, "mean_difference": -1.52, "mean_absolute_difference_as_percent_of_the_mean_size": 25.8, "mean_absolute_difference_in_changes_between_members_as_percent_of_their_mean_size": 63.3}}}]}